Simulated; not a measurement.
{"formula": "Sr3Y2O6", "space_group": "I4/mmm", "property": "lattice thermal conductivity", "of": {"temperature_K": 300}, "method": {"name": "harmonic phonons by finite displacements in r²SCAN", "program": "Our DFT code for the forces and phonopy 4.13 for the interpolation, with our own scripts for the force constants and sums", "known_error": "In our tests of r²SCAN, 11 of 136 crystals with a measured structure had an imaginary mode, and in 7 crystals whose lowest mode was at 20i to 73i cm⁻¹, VASP's lay within 9 cm⁻¹ of it."}, "notes": ["Wavevectors q are in the reciprocal axes of the conventional cell.", "The remaining notes are on the crystal's structure and ground state.", "The gap in r²SCAN is typically 20 to 30% too narrow, by our tests."], "values": {"conductivity_W_per_m_K": null}, "structure": {"cell": {"a": 4.294, "c": 20.371}, "sites": [["Sr", "2a", 0, 0, 0], ["Sr", "4e", 0, 0, 0.1824], ["Y", "4e", 0, 0, 0.4001], ["O", "4e", 0, 0, 0.2966], ["O", "8g", 0, 0.5, 0.0794]], "relaxed_in": "r²SCAN", "starting_structure": "a calculated one from the Open Quantum Materials Database"}, "ground_state": {"method": "r²SCAN", "program": "our DFT code", "energy_above_hull_meV_per_atom": 179, "magnetic_order": "none"}, "notes_on_the_results": {"notes": ["No conductivity was calculated, since the Boltzmann equation needs every phonon to be real.", "There are imaginary modes at 4 of the 4 wavevectors that were calculated. The lowest calculated mode is 149i cm⁻¹ at q = (1/2, 1/2, 0). It has 86% of its kinetic energy on O and 12% on Sr. O moves furthest. So the crystal would distort at 0 K, unless zero-point motion prevents it. Heat can make such a structure stable, which harmonic phonons can't show."]}, "run_times": {"this_property": ["Our DFT code, r²SCAN single point (11 atoms, 200 k-points): 13 s on 4 vCPUs (AMD EPYC).", "Our DFT code, r²SCAN single point, 33 runs: from 10 s (11 atoms, 200 k-points) to 23 s (22 atoms, 100 k-points) on 16 vCPUs (AMD EPYC), summing to 8.9 min.", "Our DFT code, r²SCAN DFPT permittivity and Born charges with their ground state (11 atoms, 64 k-points, further k-points of its own for the field's response): 6 s on 16 vCPUs (AMD EPYC).", "phonopy, phonon spectrum and thermal properties from given force constants (11 atoms): 3 s on 4 vCPUs (AMD EPYC).", "phonopy, phonon density of states from given force constants (11 atoms): 2 s on 4 vCPUs (AMD EPYC).", "Together these used 2.4 vCPU-hours."]}}